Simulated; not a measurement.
{"formula": "TiPd3Be2", "space_group": "P4/mmm", "property": "orbital make-up of the electronic states", "method": {"name": "r²SCAN, with Löwdin's projections of the states", "program": "our DFT code", "known_error": "In our tests on 61 crystals, our DFT code and VASP agreed within 0.05 eV on a centre and 1 point on a share nine times in ten, but another choice of orbitals often changes a share by 10 to 60% of itself, and typically moves a centre by 0.1 eV, or by 0.3 for an early metal's d and 0.7 for a metal's p."}, "notes": ["Our DFT code projects the states on free atoms' orbitals, made orthogonal by Löwdin's method, and our own script averages over energy, so counts and shares are approximate.", "A shell's centre is the mean energy of the middle 80% of its filled states, over all its element's atoms, and its marks are the means around their 10% and 90% points. Its count includes its share of the bonds, so a formally empty shell has one too.", "Energies are from the Fermi level, and states are counted down to −12 eV, or −17 for Ti 3d. A shell may have gaps between its marks, so its centre is a mean and needn't be a level. Weight in a distant band can pull a mark far out, and the centre too.", "Densities of states are of both spins, and are converged to about 5%, except beside narrow peaks and in dips. Those at the Fermi level are averaged over about 0.1 eV, so beside a steep edge they take in its tail.", "The rest of the states lies in shells that aren't named, such as most elements' outer s, or in no orbital, as between the atoms. Most metals' empty p shells aren't projected on, so their neighbours' counts and shares take in part of that weight.", "The remaining notes are on the crystal's structure and ground state.", "r²SCAN can give a metal moments that are too large, or that the real one lacks, and can choose the wrong order."], "caution": "The crystal's structure or ground state is in some doubt; see the notes after the results.", "structure": {"cell": {"a": 2.786, "c": 9.674}, "sites": [["Ti", "1a", 0, 0, 0], ["Pd", "1d", 0.5, 0.5, 0.5], ["Pd", "2h", 0.5, 0.5, 0.2048], ["Be", "2g", 0, 0, 0.3493]], "relaxed_in": "r²SCAN", "starting_structure": "a calculated one from the Open Quantum Materials Database"}, "values": {"filled_shells": {"Ti 3d": {"electrons_per_atom": 2.8, "centre_eV": -1.82, "lower_mark_eV": -4.6, "upper_mark_eV": -0.3}, "Pd 4d": {"electrons_per_atom": 9.2, "centre_eV": -3.95, "lower_mark_eV": -5.8, "upper_mark_eV": -2.2}}, "states_at_the_fermi_level_per_eV_per_atom": 0.28, "mean_states_per_eV_per_atom_in_ranges_from_the_fermi_level": {"−1.5 to 0 eV": 0.41, "−0.3 to 0 eV": 0.31, "0 to 0.3 eV": 0.33, "0 to 1.5 eV": 0.52}, "shares_at_the_fermi_level_percent": {"Ti 3d": 49, "Pd 4d": 25, "the rest": 26}, "states_at_the_fermi_level_per_eV_per_atom_of_its_element": {"Ti 3d": 0.84, "Pd 4d": 0.14}}, "ground_state": {"method": "r²SCAN", "program": "our DFT code", "energy_above_hull_meV_per_atom": 0, "magnetic_order": "antiferromagnetic", "kind_of_order_is_decided_in_this_method": false}, "notes_on_the_results": {"notes": ["Within 1.5 eV of the Fermi level the density of states, per eV and atom and averaged over about 0.1 eV, is highest (0.68) at +1.00 eV. Within 1.5 eV of the Fermi level it is lowest (0.25) at +0.05 eV.", "The remaining notes are on the crystal's structure and ground state.", "The magnetic order is undecided, since the lowest states are too close to rank with confidence."]}, "run_times": {"this_property": ["Our DFT code, r²SCAN single point with density of states (12 atoms, 507 k-points, 2,116-point k-mesh for the density of states, spin-polarised): 33 s on 16 vCPUs (Intel Xeon)."]}}